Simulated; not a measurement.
{"formula": "YSc2SiC", "space_group": "P4/mmm", "property": "electric field gradients and quadrupole couplings", "method": {"name": "r²SCAN", "program": "dft", "known_error": "In our tests on 74 crystals, 83 quadrupole couplings of various elements lay typically 10% from the measured ones, and within 25% four times in five, though small ones can be far off."}, "notes": ["The gradients are for atoms at rest. Vzz is the tensor's principal value of largest size. A coupling is the size of eQVzz/h, for the isotope's tabulated quadrupole moment Q (Stone, IAEA, INDC(NDS)-0833, 2021)."], "caution": "Some of these results are doubtful; see the notes after them.", "values": {"sites": {"Y": {"Vzz_1e21_V_per_m2": -21.8, "asymmetry": 0.0}, "Sc": {"Vzz_1e21_V_per_m2": -13.3, "asymmetry": 0.0, "Vzz_axis": "at right angles to c (towards a neighbouring C)", "isotope": "45Sc", "quadrupole_coupling_size_MHz": 70.6, "highest_NQR_line_MHz": 15.1}, "Si": {"Vzz_1e21_V_per_m2": 1.9, "asymmetry": 0.0}, "C": {"Vzz_1e21_V_per_m2": 0.19, "asymmetry": 0.0}}}, "structure": {"cell": {"a": 4.455, "c": 4.766}, "sites": [["Y", "1a", 0, 0, 0], ["Sc", "2e", 0, 0.5, 0.5], ["Si", "1c", 0.5, 0.5, 0], ["C", "1b", 0, 0, 0.5]], "relaxed_in": "r²SCAN", "starting_structure": "a calculated one from the Alexandria database"}, "ground_state": {"method": "r²SCAN", "program": "dft", "energy_above_hull_meV_per_atom": 102, "magnetic_order": "none"}, "notes_on_the_results": {"notes": ["Among the atoms of Sc, Vzz lies along 2 different directions.", "At Y, Si and C, a coarser mesh of k-points may change the gradient by up to a quarter, or by 0.04 × 10²¹ V/m² where it is small."]}, "run_times": {"this_property": ["r²SCAN single point with electric field gradients, 2 runs (5 atoms): 16 s (1,936 k-points) and 22 s (3,888 k-points) on 4 vCPUs (Intel Xeon)."]}}